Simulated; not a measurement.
{"material": "amorphous SiO₂/largely crystalline HfO₂ with an oxide layer of 75% V and 25% Sr", "family": "dipole layers between amorphous silica and largely crystalline hafnia", "design": {"dopant": "V", "codopant": "Sr", "share": 25}, "added_cations_1e14_per_cm2": {"Sr": 1.81, "V": 5.44}, "method": "Learned potentials made this structure. NEP89 quenched the two films, and PET-MAD relaxed them, and then, with every mass set to 25 u, melted the middle of the stack at 5000 K, held it at 3200 K for 4.5 ps, cooled it to 1400 K in 9 ps and then to 100 K, and relaxed it. r²SCAN at 500 eV (PAW, Γ point, dipole correction) then relaxed it for up to 12 steps, towards 0.12 eV/Å. Atoms tagged 0 stayed where the potentials put them, and those tagged 2 moved as one body. The undoped stacks' and crystalline oxides' values were calculated beforehand in the DFT code, with the same PAW files. A threshold shift is the vacuum step of a blank, which is the same stack with a layer of HfO₂, less this stack's.", "check_against_measurements": "This method missed its check: for six elements, differences between mean shifts were 0.32 V off, where 0.25 was allowed and predicting no change gives 0.44. That supports a large change's direction, and not its size. The other quantities are unchecked. Measured with Sr alone, in other stacks: the most negative of five caps of unknown dose (Kirsch et al., Applied Physics Letters, 2008), whose shifts were 0.25 to 0.6 V in size (Sivasubramani et al., VLSI Symposium 2007). No measured shift was compared for V.", "limits": "There is no silicon channel, gate metal or fixed charge, and the layer was put at the interface by hand. The potentials have no explicit long-range electrostatics. PET-MAD's energies favour large dipoles more than r²SCAN's do, so it probably exaggerates differences between layers. The slab's free faces can set its gap. The melt's height is fixed by an assumed volume for each oxide, which the added thickness mostly repeats.", "note": "This is one small glass. Its step scatters from glass to glass by 0.6 to 1.2 V, depending on the layer, so only the mean of many is a prediction. A state's shares are as the DFT code divides it among the atoms, and another division would give other shares.", "zero_of_the_shifts": "The blank only adds HfO₂ to HfO₂, which should shift nothing, yet its vacuum step lies 0.26 ± 0.05 V from that of the stack with no layer, for an unknown cause. So the zero of these shifts is unsure by about that much, and those from the blank were mostly more negative than the measured ones.", "threshold_shift_of_all_cells_V": {"mean": -0.378, "standard_error": 0.071, "cells": 126, "mean_from_the_stack_with_no_layer": -0.111}, "r2SCAN": {"vacuum_step_hafnia_less_silica_eV": -0.422, "slab_gap_eV": 1.778, "highest_filled_state_shares": {"Si": 0.0, "O": 0.95, "Hf": 0.05, "Sr": 0.0, "V": 0.0}, "lowest_empty_state_shares": {"Si": 0.02, "O": 0.26, "Hf": 0.0, "Sr": 0.0, "V": 0.71}, "threshold_shift_V": -1.183, "largest_force_left_eV_per_angstrom": 0.114, "dopants": {"Sr": {"effective_coordination_number": 4.92, "oxygen_bond_angstrom": 2.537, "share_of_its_oxygens_on_Si": 0.5, "share_of_its_oxygens_on_Hf": 0.5}, "V": {"effective_coordination_number": 3.78, "oxygen_bond_angstrom": 1.719, "share_of_its_oxygens_on_Si": 0.3, "share_of_its_oxygens_on_Hf": 0.43}}, "Si_O_Si_bridges": 42, "oxygens_on_one_Si": 12, "O_O_bonds": 0}, "structure_from_the_learned_potentials": {"cell_angstrom": [10.5, 10.5, 30.0], "elements": "Si Si O O Si O O Si O Si Si Si O O O O Si Si O O O O Si O O O O O Si O Si O O O O O Si O Si O Si O O O O O O O O O Si O Si Si Si Si O Si O O O O O Si Si O O O O O O Si O Hf O Hf O O O O O O O O O Hf O Hf Hf O O O O O O Hf Hf O Hf Hf O O O O O O Hf Hf O Hf Hf Hf O O Hf O Hf O O Hf O Hf O O Hf Hf O Hf O O O O O O Hf O O O O Hf O Hf O O O O O Sr O V V O V O O O O O O O O Sr V O O V O O V", "tags": "0110000100011010001011010101101001010110101110000001011100011110110101012221211111212112122112121111211222211121222122222222121122211122112211111111111111111111111111111", "positions_angstrom": [[4.136, 7.156, 6.44], [7.618, 2.423, 12.85], [5.363, 5.617, 12.505], [8.192, 3.64, 8.759], [0.783, 10.255, 6.092], [3.46, 0.611, 9.124], [5.888, 6.121, 8.659], [3.587, 7.976, 13.426], [10.328, 5.417, 8.037], [1.398, 2.364, 6.586], [1.23, 7.497, 6.011], [5.692, 6.989, 11.765], [4.974, 0.654, 13.937], [1.045, 3.868, 6.162], [3.109, 5.187, 10.734], [9.166, 0.664, 8.957], [3.33, 0.616, 7.517], [4.938, 7.411, 9.056], [3.686, 3.813, 13.492], [4.761, 0.127, 6.978], [0.922, 3.307, 12.992], [8.007, 9.397, 10.713], [5.347, 4.935, 7.637], [3.403, 0.734, 11.772], [4.253, 4.158, 8.546], [5.187, 8.175, 12.815], [7.31, 9.97, 7.193], [1.394, 6.863, 9.951], [8.521, 7.925, 10.834], [4.71, 5.647, 6.321], [8.613, 3.361, 10.298], [0.608, 2.029, 7.967], [0.932, 1.259, 5.457], [1.11, 0.613, 10.219], [3.703, 7.352, 7.999], [4.931, 3.442, 11.107], [5.804, 9.42, 7.262], [2.606, 2.75, 10.162], [9.062, 7.214, 13.736], [8.168, 1.87, 6.812], [0.013, 1.453, 9.363], [9.794, 10.191, 6.689], [6.324, 3.298, 13.297], [8.818, 3.408, 18.637], [2.636, 7.171, 12.398], [0.265, 6.257, 5.568], [1.03, 7.616, 7.641], [5.348, 8.243, 6.194], [2.071, 10.156, 7.111], [5.714, 8.797, 8.765], [7.937, 3.423, 7.185], [10.081, 2.681, 10.303], [8.584, 0.428, 7.436], [2.626, 1.153, 10.405], [3.748, 3.888, 10.074], [1.999, 6.206, 11.278], [6.418, 3.913, 7.008], [10.377, 4.962, 6.475], [2.784, 7.264, 5.584], [4.6, 7.36, 10.596], [8.417, 10.037, 15.638], [8.865, 4.67, 11.239], [5.689, 5.191, 15.34], [0.256, 6.779, 8.806], [3.475, 0.448, 13.441], [7.144, 7.001, 11.115], [2.973, 2.084, 6.887], [9.4, 7.363, 9.536], [0.846, 8.879, 5.241], [0.751, 5.447, 11.943], [8.918, 4.305, 6.23], [5.052, 4.04, 12.652], [3.512, 0.313, 24.695], [10.132, 7.31, 23.231], [5.998, 2.061, 22.931], [5.853, 7.112, 19.38], [5.996, 5.56, 22.938], [4.68, 0.283, 21.11], [3.908, 7.26, 14.803], [7.293, 10.186, 20.249], [3.685, 4.4, 16.873], [5.782, 6.774, 17.304], [0.747, 9.059, 22.939], [10.099, 9.099, 19.005], [0.745, 5.561, 22.944], [5.856, 7.339, 15.314], [2.088, 3.721, 20.352], [2.219, 2.061, 24.323], [6.627, 0.473, 15.327], [8.761, 3.809, 24.7], [8.722, 2.066, 22.736], [1.526, 3.665, 15.534], [9.833, 0.381, 21.106], [3.474, 2.068, 22.739], [7.534, 7.274, 14.21], [10.132, 3.811, 23.228], [3.035, 1.981, 20.699], [9.982, 5.946, 18.886], [5.725, 3.673, 19.597], [8.844, 5.596, 20.449], [5.997, 9.06, 22.936], [2.086, 9.072, 18.74], [5.883, 9.249, 15.708], [3.473, 9.059, 22.742], [3.51, 3.81, 24.698], [8.719, 5.56, 22.743], [2.218, 5.559, 24.328], [5.747, 0.39, 19.308], [9.372, 7.656, 12.214], [3.343, 9.12, 20.631], [2.218, 9.059, 24.326], [0.832, 7.36, 19.406], [8.761, 0.313, 24.69], [8.759, 7.31, 24.701], [7.467, 9.059, 24.324], [9.993, 7.305, 21.096], [10.135, 0.311, 23.223], [6.32, 3.809, 24.749], [3.469, 5.56, 22.741], [7.469, 2.061, 24.32], [3.509, 7.31, 24.696], [4.885, 0.311, 23.225], [6.322, 0.312, 24.749], [1.069, 3.809, 24.755], [3.142, 5.486, 20.535], [7.467, 5.559, 24.326], [4.914, 9.017, 19.147], [8.911, 2.041, 20.392], [1.072, 0.312, 24.749], [1.069, 7.312, 24.759], [6.319, 7.311, 24.752], [7.701, 7.525, 19.96], [6.939, 2.153, 20.067], [2.17, 0.209, 20.832], [4.881, 3.81, 23.224], [8.721, 9.057, 22.741], [4.507, 3.806, 21.178], [2.166, 7.403, 20.911], [0.747, 2.062, 22.936], [4.882, 7.308, 23.225], [4.381, 2.009, 19.196], [8.818, 9.116, 20.636], [2.094, 5.965, 18.846], [8.215, 2.205, 16.024], [1.149, 1.315, 18.675], [0.664, 10.134, 16.594], [8.883, 1.019, 18.444], [0.954, 3.976, 18.047], [4.634, 5.409, 19.111], [7.918, 2.205, 17.628], [9.974, 4.474, 12.659], [4.705, 7.239, 21.053], [5.197, 4.93, 16.917], [6.951, 5.179, 20.1], [2.46, 1.403, 14.256], [7.444, 0.943, 13.414], [10.371, 0.13, 13.946], [6.274, 3.673, 17.617], [10.055, 8.011, 14.74], [8.995, 3.115, 13.284], [9.702, 3.8, 21.064], [6.208, 0.032, 11.418], [0.828, 10.237, 18.287], [2.94, 9.436, 13.586], [7.597, 2.379, 11.162], [2.142, 3.127, 14.145], [9.514, 5.605, 13.847], [6.393, 0.991, 17.391], [10.018, 9.742, 15.197]]}, "structure_after_r2SCAN": {"cell_angstrom": [10.5, 10.5, 30.0], "elements": "Si Si O O Si O O Si O Si Si Si O O O O Si Si O O O O Si O O O O O Si O Si O O O O O Si O Si O Si O O O O O O O O O Si O Si Si Si Si O Si O O O O O Si Si O O O O O O Si O Hf O Hf O O O O O O O O O Hf O Hf Hf O O O O O O Hf Hf O Hf Hf O O O O O O Hf Hf O Hf Hf Hf O O Hf O Hf O O Hf O Hf O O Hf Hf O Hf O O O O O O Hf O O O O Hf O Hf O O O O O Sr O V V O V O O O O O O O O Sr V O O V O O V", "tags": "0110000100011010001011010101101001010110101110000001011100011110110101012221211111212112122112121111211222211121222122222222121122211122112211111111111111111111111111111", "positions_angstrom": [[4.136, 7.156, 6.44], [7.67, 2.397, 12.792], [5.424, 5.623, 12.461], [8.192, 3.64, 8.759], [0.783, 10.255, 6.092], [3.46, 0.611, 9.124], [5.888, 6.121, 8.659], [3.593, 7.992, 13.412], [10.328, 5.417, 8.037], [1.398, 2.364, 6.586], [1.23, 7.497, 6.011], [5.72, 7.007, 11.741], [5.004, 0.673, 13.85], [1.045, 3.868, 6.162], [3.128, 5.201, 10.731], [9.166, 0.664, 8.957], [3.33, 0.616, 7.517], [4.938, 7.411, 9.056], [3.727, 3.828, 13.43], [4.761, 0.127, 6.978], [1.0, 3.229, 12.813], [8.053, 9.411, 10.72], [5.347, 4.935, 7.637], [3.384, 0.722, 11.762], [4.253, 4.158, 8.546], [5.205, 8.175, 12.806], [7.31, 9.97, 7.193], [1.382, 6.842, 9.95], [8.548, 7.931, 10.802], [4.71, 5.647, 6.321], [8.651, 3.379, 10.28], [0.608, 2.029, 7.967], [0.932, 1.259, 5.457], [1.111, 0.606, 10.206], [3.703, 7.352, 7.999], [4.966, 3.455, 11.081], [5.804, 9.42, 7.262], [2.621, 2.754, 10.161], [9.124, 7.146, 13.666], [8.168, 1.87, 6.812], [0.016, 1.446, 9.359], [9.794, 10.191, 6.689], [6.394, 3.29, 13.247], [8.804, 3.334, 18.391], [2.649, 7.251, 12.335], [0.265, 6.257, 5.568], [1.03, 7.616, 7.641], [5.348, 8.243, 6.194], [2.071, 10.156, 7.111], [5.714, 8.797, 8.765], [7.937, 3.423, 7.185], [10.112, 2.698, 10.273], [8.584, 0.428, 7.436], [2.62, 1.157, 10.401], [3.76, 3.894, 10.08], [2.021, 6.224, 11.276], [6.418, 3.913, 7.008], [10.377, 4.962, 6.475], [2.784, 7.264, 5.584], [4.607, 7.375, 10.592], [8.464, 9.962, 15.426], [8.938, 4.689, 11.214], [5.748, 5.135, 15.127], [0.256, 6.779, 8.806], [3.485, 0.465, 13.429], [7.151, 7.035, 11.057], [2.973, 2.084, 6.887], [9.397, 7.386, 9.483], [0.846, 8.879, 5.241], [0.814, 5.472, 12.012], [8.918, 4.305, 6.23], [5.117, 4.046, 12.63], [3.436, 0.197, 24.421], [10.056, 7.195, 22.957], [5.922, 1.946, 22.657], [5.819, 6.966, 19.145], [5.919, 5.444, 22.664], [4.61, 0.186, 20.836], [3.905, 7.198, 14.742], [7.237, 10.07, 20.013], [3.732, 4.175, 16.54], [5.824, 6.665, 17.098], [0.67, 8.943, 22.665], [10.062, 9.003, 18.733], [0.668, 5.446, 22.67], [5.886, 7.272, 15.166], [2.039, 3.608, 20.088], [2.143, 1.946, 24.049], [6.657, 0.408, 15.197], [8.684, 3.694, 24.426], [8.645, 1.95, 22.462], [1.433, 3.78, 15.332], [9.788, 0.263, 20.837], [3.398, 1.952, 22.465], [7.588, 7.254, 14.085], [10.055, 3.695, 22.954], [2.968, 1.85, 20.419], [9.926, 5.843, 18.626], [5.661, 3.539, 19.333], [8.778, 5.505, 20.19], [5.92, 8.944, 22.662], [2.049, 8.992, 18.474], [5.915, 9.179, 15.564], [3.396, 8.943, 22.468], [3.434, 3.695, 24.424], [8.642, 5.444, 22.469], [2.142, 5.444, 24.054], [5.693, 0.25, 19.064], [9.423, 7.575, 12.139], [3.288, 8.992, 20.366], [2.141, 8.944, 24.052], [0.784, 7.25, 19.115], [8.684, 0.198, 24.416], [8.683, 7.195, 24.427], [7.391, 8.943, 24.05], [9.947, 7.199, 20.818], [10.059, 0.195, 22.949], [6.243, 3.694, 24.475], [3.393, 5.444, 22.467], [7.392, 1.946, 24.046], [3.433, 7.194, 24.422], [4.808, 0.196, 22.951], [6.245, 0.197, 24.475], [0.993, 3.693, 24.481], [3.091, 5.372, 20.256], [7.39, 5.444, 24.052], [4.875, 8.883, 18.902], [8.889, 1.942, 20.173], [0.996, 0.196, 24.475], [0.993, 7.197, 24.485], [6.242, 7.196, 24.478], [7.664, 7.403, 19.704], [6.935, 2.049, 19.745], [2.11, 0.067, 20.578], [4.805, 3.695, 22.95], [8.645, 8.941, 22.467], [4.449, 3.697, 20.9], [2.101, 7.287, 20.628], [0.671, 1.947, 22.662], [4.805, 7.193, 22.951], [4.342, 1.892, 18.927], [8.77, 9.004, 20.367], [2.052, 5.853, 18.567], [8.186, 2.115, 15.822], [1.168, 1.264, 18.499], [0.674, 10.147, 16.401], [8.912, 0.922, 18.22], [0.869, 3.883, 17.818], [4.584, 5.263, 18.787], [7.926, 2.117, 17.444], [10.035, 4.438, 12.629], [4.633, 7.089, 20.78], [5.198, 4.808, 16.68], [6.88, 5.064, 19.856], [2.496, 1.444, 14.258], [7.474, 0.902, 13.286], [10.418, 0.028, 13.707], [6.286, 3.579, 17.366], [10.142, 7.941, 14.643], [9.079, 3.049, 13.203], [9.657, 3.707, 20.808], [6.202, 0.028, 11.364], [0.806, 10.186, 18.102], [2.97, 9.453, 13.626], [7.626, 2.402, 11.111], [2.164, 3.156, 14.039], [9.526, 5.53, 13.841], [6.402, 0.898, 17.203], [10.071, 9.696, 15.005]]}, "run_times": ["melt and quench of 2 cells with the learned potential PET-MAD, 64 runs (169 atoms): 2,301 to 7,429 s each on 4 vCPUs (AMD EPYC, Intel Xeon).", "r²SCAN relaxation, 128 runs (169 atoms): 111 to 795 s each on 16 vCPUs (AMD EPYC, Intel Xeon).", "HSE06 single point, 4 runs (169 atoms): 723 to 1,147 s each on 16 vCPUs (AMD EPYC, Intel Xeon)."]}